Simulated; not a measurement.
{"formula": "SrYCuTe3", "space_group": "P2_1/m", "property": "Bader charges", "method": {"name": "r²SCAN+rVV10, with Bader's analysis of the density", "program": "our DFT code", "known_error": "In our tests on over 100 crystals, our DFT code's and VASP's mean charges of an element differed by 0.01 e in the median, and by about 0.3 e at most, in perchlorates, where our DFT code's match a calculation with all the electrons."}, "notes": ["Sites are numbered by element in the order of the structure's list, and are given only where an element's atoms differ by 0.05 e or more.", "A Bader charge is not an oxidation state: in a salt it's usually smaller, and in an alloy it also counts how the atoms share the space.", "Our own script averages the atoms' charges, and gives any maximum of the density on a bond between two like atoms of a non-metal or metalloid to those atoms.", "The values leave out spin–orbit coupling.", "The remaining notes are on the crystal's structure and ground state.", "r²SCAN+rVV10 puts Cu's and Ag's filled d levels too high, so such a compound's gap is typically 0.6 to 1.1 eV too narrow, and can close."], "values": {"mean_charges_e": {"Sr": 1.49, "Y": 1.85, "Cu": 0.16, "Te": -1.17}, "charges_of_unlike_sites_e": {"Te1": -1.23, "Te2": -1.33, "Te3": -0.94}, "mean_basin_volumes_Å3": {"Sr": 20.3, "Y": 16.1, "Cu": 15.6, "Te": 43.6}}, "structure": {"cell": {"a": 9.071, "b": 4.318, "c": 9.628, "beta": 103.74}, "sites": [["Sr", "2e", 0.1855, 0.25, 0.2452], ["Y", "2e", 0.674, 0.25, 0.1634], ["Cu", "2e", 0.0746, 0.25, 0.577], ["Te", "2e", 0.0977, 0.25, 0.8628], ["Te", "2e", 0.5643, 0.25, 0.8312], ["Te", "2e", 0.7755, 0.25, 0.484]], "relaxed_in": "r²SCAN+rVV10", "starting_structure": "a calculated one from the Alexandria database"}, "ground_state": {"method": "r²SCAN+rVV10", "program": "our DFT code", "energy_above_hull_meV_per_atom": 15, "magnetic_order": "none"}, "notes_on_the_results": {"notes": ["The remaining notes are on the crystal's structure and ground state.", "The crystal lies 15 meV per atom above another structure of this formula, one from our own calculations in space group Cmcm."]}, "run_times": {"this_property": ["Our DFT code, r²SCAN+rVV10 single point with Bader charges (12 atoms, 100 k-points): 18 s on 16 vCPUs (AMD EPYC)."]}}